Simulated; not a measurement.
{"formula": "Tl5Se2Cl", "space_group": "P4/ncc", "property": "effective masses", "method": {"name": "r²SCAN+rVV10 without spin–orbit coupling or phonons, as the bare bands' conductivity masses, averaged over each edge's carriers at 300 K", "program": "The DFT code and BoltzTraP2 26.3.1", "known_error": "In our tests against HSE06 with spin–orbit coupling, r²SCAN's mean masses were 8% off for the electrons of 12 semiconductors and 13% off for the holes of nine, which were mostly too light."}, "notes": ["A carrier's mass is the harmonic mean over directions.", "The distance to the next band is the least at one k-point, among the states within 0.1 eV of the edge.", "Spin–orbit coupling on its heavy atoms can change the masses markedly.", "The remaining notes are on the crystal's structure and ground state.", "Without spin–orbit coupling, a narrow gap in r²SCAN+rVV10 of a compound of Sb, Te, Hg or Tl can be too wide as well as too narrow.", "With spin–orbit coupling a gap in r²SCAN+rVV10 is usually too narrow, so it needn't be nearer the real one than the gap without."], "caution": "The crystal's structure or ground state is in some doubt; see the notes after the results.", "values": {"electron_mass_mₑ": 0.4, "electron_masses_by_direction_mₑ": {"in the ab plane": 0.48, "along c": 0.3}, "electron_density_of_states_mass_mₑ": 0.43, "effective_density_of_conduction_states_at_300_K_per_cm3": 7e+18, "conduction_bottom_at": "Γ", "distance_to_the_next_conduction_band_eV": 0.12, "hole_mass_mₑ": 0.25, "hole_masses_by_direction_mₑ": {"in the ab plane": 0.37, "along c": 0.16}, "hole_density_of_states_mass_mₑ": 0.26, "effective_density_of_valence_states_at_300_K_per_cm3": 3.4e+18, "valence_top_at": "Γ", "distance_to_the_next_valence_band_eV": 0.45}, "structure": {"origin_choice": 2, "cell": {"a": 8.562, "c": 12.789}, "sites": [["Tl", "4c", 0.25, 0.25, 0.202], ["Tl", "16g", 0.0866, 0.6187, 0.1025], ["Se", "8f", 0.0913, 0.9087, 0.25], ["Cl", "4c", 0.25, 0.25, 0.4505]], "relaxed_in": "r²SCAN+rVV10", "starting_structure": "a calculated one from the Materials Project"}, "ground_state": {"method": "r²SCAN+rVV10", "program": "dft", "energy_above_hull_meV_per_atom": 0, "magnetic_order": "none"}, "notes_on_the_results": {"notes": ["The remaining notes are on the crystal's structure and ground state.", "Learned potentials relaxed some other structures of this formula and put them higher, and DFT didn't calculate them, so one may still be lower.", "The ground state's band edges weren't searched for again with spin–orbit coupling, so its gap with that may be too wide."]}, "run_times": {"this_property": ["r²SCAN+rVV10 single point with band energies, 6 runs (32 atoms, 36 k-points): from 17 s (bands at 15 k-points) to 2.4 min (bands at 320 k-points) on 16 vCPUs (AMD EPYC), summing to 8.9 min.", "BoltzTraP2, band interpolation and Boltzmann transport (32 atoms, 4 bands, 409 irreducible k-points): 5 s on 4 vCPUs (AMD EPYC).", "Together these used 2.4 vCPU-hours."]}}